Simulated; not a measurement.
{"formula": "Ca2CrMoO6", "space_group": "P2_1/c", "property": "orbital make-up of the electronic states", "method": {"name": "r²SCAN+U (U = 1 eV on Cr and 2.7 eV on Mo), with Löwdin's projections of the states", "program": "our DFT code", "known_error": "In our tests on eleven compounds of Cr to Ni, VASP's U, which acts on other orbitals than our DFT code's, gave the d states 1 to 9 points more of the valence edge, in one made the lowest empty state another band's, and moved the d states' centre up by up to 0.4 eV and the anion's p down by up to 0.6 in the five where those were compared, while another choice of orbitals often changes a share by 10 to 60% of itself."}, "notes": ["Our DFT code projects the states on free atoms' orbitals, made orthogonal by Löwdin's method, and our own script averages over energy, so counts and shares are approximate.", "A shell's centre is the mean energy of the middle 80% of its filled states, over all its element's atoms, and its marks are the means around their 10% and 90% points. Its count includes its share of the bonds, so a formally empty shell has one too.", "What a shell has below the lowest energy that is counted, as in the 2s bands of N, O and F, is left out, so its count can be short.", "Energies are from the valence-band top, and states are counted down to −12 eV. A shell may have gaps between its marks, so its centre is a mean and needn't be a level. Weight in a distant band can pull a mark far out, and the centre too.", "The U lowers the filled states of the shell that it acts on and raises the empty ones, so these figures depend on its size.", "The shares of the highest filled and the lowest empty state are means over any states that are degenerate with them. Those within 0.3 eV can differ, since a flatter band nearby can outweigh that state.", "The rest of the states lies in shells that aren't named, such as most elements' outer s, or in no orbital, as between the atoms. Most metals' empty p shells aren't projected on, so their neighbours' counts and shares take in part of that weight.", "The empty d shell of Ca is projected on for the shares, and not for the counts.", "The d shell of Ca is wide enough to take in part of the neighbours' states, so its weight in the filled states can be too high.", "The remaining notes are on the crystal's structure and ground state.", "The gap in r²SCAN+U may be too narrow, but a U on Mo or W can also open a gap in a crystal that is really a metal.", "r²SCAN+U can choose the wrong magnetic order, or give one to a crystal that really has none."], "caution": "The crystal's structure or ground state is in some doubt; see the notes after the results.", "values": {"filled_shells": {"Cr 3d": {"electrons_per_atom": 4.1, "centre_eV": -3.01, "lower_mark_eV": -5.9, "upper_mark_eV": -0.9}, "Mo 4d": {"electrons_per_atom": 3.5, "centre_eV": -5.12, "lower_mark_eV": -6.6, "upper_mark_eV": -0.7}, "O 2p": {"electrons_per_atom": 5.1, "centre_eV": -3.93, "lower_mark_eV": -6.2, "upper_mark_eV": -2.1}}, "shares_within_0.3_eV_of_the_valence_band_top_percent": {"Mo 4d": 44, "O 2p": 42, "Cr 3d": 7, "Ca 3d": 3, "the rest": 4}, "shares_within_0.3_eV_of_the_conduction_band_bottom_percent": {"Mo 4d": 59, "O 2p": 23, "Cr 3d": 11, "Ca 3d": 2, "the rest": 4}, "shares_of_the_highest_filled_state_percent": {"O 2p": 45, "Mo 4d": 44, "Cr 3d": 4, "Ca 3d": 3, "the rest": 4}, "shares_of_the_lowest_empty_state_percent": {"Mo 4d": 53, "Cr 3d": 23, "O 2p": 16, "Ca 3d": 2, "the rest": 5}}, "structure": {"cell": {"a": 5.351, "b": 5.484, "c": 9.395, "beta": 124.87}, "sites": [["Ca", "4e", 0.2421, 0.0469, 0.7502], ["Cr", "2a", 0, 0, 0], ["Mo", "2d", 0.5, 0, 0.5], ["O", "4e", 0.1727, 0.2024, 0.4605], ["O", "4e", 0.2473, 0.7047, 0.4531], ["O", "4e", 0.3311, 0.025, 0.249]], "relaxed_in": "r²SCAN+U (U = 1 eV on Cr and 2.7 eV on Mo)", "starting_structure": "a calculated one from the Alexandria database"}, "ground_state": {"method": "r²SCAN+U", "program": "our DFT code", "energy_above_hull_meV_per_atom": 5, "magnetic_order": "antiferromagnetic"}, "notes_on_the_results": {"notes": ["The remaining notes are on the crystal's structure and ground state.", "In its magnetic order, a distortion shifts atoms by up to 0.02 Å, which is averaged out in the structure that is given.", "The electrons with a U may settle in several states, and this is the lowest that a search found in this cell."]}, "run_times": {"this_property": ["Our DFT code, r²SCAN+U single point with density of states, 2 runs (40 atoms, 4×4×4 k-mesh, 8×8×8 k-mesh for the density of states, spin-polarised): 7.7 to 8.3 min each on 16 vCPUs (AMD EPYC).", "Of these, the runs added for the analysis of the shells (methods run: r²SCAN+U) used 2.0 vCPU-hours.", "Of these, the runs added for the analysis of the band edges (methods run: r²SCAN+U) used 2.2 vCPU-hours.", "A calculation may also rest on runs that weren't added for it."]}}